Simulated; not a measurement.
{"formula": "SrScO(AsO4)", "space_group": "C2/c", "property": "Seebeck coefficient against doping and temperature", "of": {"carriers": "electrons"}, "method": {"name": "Boltzmann equation at a constant relaxation time, on r²SCAN's bands with spin–orbit coupling", "program": "The DFT code and BoltzTraP2 26.3.1", "known_error": "In our only tests with gaps over 1 eV in r²SCAN, on three oxides and TiCoSb, whose gaps reach 2.2 eV, it fell short of all 14 measured coefficients, typically by a third."}, "notes": ["BoltzTraP2 interpolated the bands from 443 k-points that symmetry leaves distinct, and misses further points near the edges by about 1 meV.", "Each mass is that of one parabolic band with as many electrons and the same conductivity or Seebeck coefficient.", "The values without an axis are for grains of all orientations side by side. In so low a symmetry the axes are the conductivity's principal ones, which are found anew at each doping and temperature.", "While one sign of carrier conducts, the coefficient depends on how the relaxation time changes with energy, and not on its length. The second set of values has scattering in proportion to the density of states, which in doped crystals missed measurements by more, nearly always falling short, and sometimes had the wrong sign.", "The highest power factor is sought among the dopings of 10¹⁷ to 10²¹ per cm³ that give the coefficient the carriers' own sign, and leave the Fermi level within 0.5 eV of the gap.", "Doping only moves the Fermi level in the static crystal's bands, which is crude at 10²¹ per cm³. Phonon drag and polarons are left out, and whether the crystal can be so doped or so heated isn't calculated.", "The remaining notes are on the crystal's structure and ground state.", "The gap in r²SCAN is typically 20 to 30% too narrow, by our tests."], "caution": "Some of these results are doubtful; see the notes after them.", "structure": {"cell": {"a": 6.966, "b": 9.352, "c": 7.308, "beta": 112.55}, "sites": [["Sr", "4e", 0, 0.3272, 0.25], ["Sc", "4a", 0, 0, 0], ["As", "4e", 0, 0.6804, 0.25], ["O", "4e", 0, 0.0761, 0.25], ["O", "8f", 0.1046, 0.2159, 0.6214], ["O", "8f", 0.1743, 0.4285, 0.9176]], "relaxed_in": "r²SCAN", "starting_structure": "a calculated one from the Alexandria database"}, "values": {"net_doping_per_cm3": [1e+18, 1e+19, 1e+20, 1e+21], "seebeck_coefficient_microvolt_per_K": {"300 K": [-408, -217, -71, null], "600 K": [-499, -304, -129, null], "900 K": [-554, -357, -173, null]}, "seebeck_coefficient_with_scattering_by_density_of_states_microvolt_per_K": {"300 K": [-357, -172, -43, null], "600 K": [-447, -253, -86, null], "900 K": [-498, -302, -121, null]}, "seebeck_coefficient_by_axis_microvolt_per_K": {"best conducting": {"300 K": [-408, -217, -71, null], "600 K": [-499, -304, -129, null], "900 K": [-554, -357, -172, null]}, "second": {"300 K": [-408, -217, -72, null], "600 K": [-500, -304, -130, null], "900 K": [-555, -358, -174, null]}, "third": {"300 K": [-408, -217, -71, null], "600 K": [-499, -303, -129, null], "900 K": [-553, -357, -172, null]}}, "conductivity_over_relaxation_time_1e18_per_ohm_m_s": {"300 K": [0.053, 0.53, 4.9, null], "600 K": [0.051, 0.5, 4.8, null], "900 K": [0.048, 0.47, 4.5, null]}, "conductivity_over_relaxation_time_by_axis_1e18_per_ohm_m_s": {"best conducting": {"300 K": [0.059, 0.58, 5.4, null], "600 K": [0.056, 0.55, 5.2, null], "900 K": [0.052, 0.52, 5.0, null]}, "second": {"300 K": [0.057, 0.57, 5.3, null], "600 K": [0.054, 0.54, 5.1, null], "900 K": [0.051, 0.51, 4.9, null]}, "third": {"300 K": [0.044, 0.44, 4.1, null], "600 K": [0.042, 0.41, 3.9, null], "900 K": [0.039, 0.39, 3.7, null]}}, "fermi_level_above_the_conduction_band_bottom_eV": {"300 K": [-0.06, 0.01, 0.14, null], "600 K": [-0.17, -0.05, 0.12, null], "900 K": [-0.31, -0.12, 0.1, null]}, "conductivity_mass_in_electron_masses": {"300 K": [0.53, 0.53, 0.57, null], "600 K": [0.56, 0.56, 0.59, null], "900 K": [0.59, 0.59, 0.62, null]}, "seebeck_mass_in_electron_masses": {"300 K": [0.51, 0.52, 0.53, null], "600 K": [0.52, 0.52, 0.53, null], "900 K": [0.53, 0.53, 0.54, null]}, "highest_power_factor_over_relaxation_time_1e10_W_per_m_K2_s": {"300 K": 2.9, "600 K": 7.9, "900 K": 14}, "doping_at_that_power_factor_per_cm3": {"300 K": 3e+19, "600 K": 9e+19, "900 K": 2e+20}, "seebeck_coefficient_at_that_power_factor_microvolt_per_K": {"300 K": -131, "600 K": -137, "900 K": -141}, "gap_of_these_bands_eV": 3.57}, "ground_state": {"method": "r²SCAN", "program": "dft", "energy_above_hull_meV_per_atom": 30, "magnetic_order": "none"}, "notes_on_the_results": {"notes": ["The bands have a gap of 3.57 eV, against a gap of 3.57 eV without spin–orbit coupling.", "Within 0.3 eV of their bottom, the conduction bands have minima at Γ (one valley).", "A null Seebeck coefficient at one doping is where the Fermi level would lie over 0.5 eV beyond the gap, which wasn't calculated."]}, "run_times": {"this_property": ["r²SCAN+SOC single point with band energies, 3 runs (16 atoms, 45 k-points): from 24 s (bands at 54 k-points) to 99 s (bands at 262 k-points) on 16 vCPUs, summing to 2.9 min.", "BoltzTraP2, band interpolation and Boltzmann transport (16 atoms, 7 bands, 443 irreducible k-points): 6 s on 4 vCPUs (AMD EPYC).", "BoltzTraP2, band interpolation and search for valleys (16 atoms, 7 bands, 443 irreducible k-points): 4 s on 4 vCPUs (AMD EPYC).", "Together these used 47 vCPU-minutes."]}}